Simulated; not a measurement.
{"formula": "V4NiAuC2", "space_group": "P-6m2", "property": "magnetic ordering temperature, exchange couplings and magnons", "method": {"name": "r²SCAN linear response, with a classical Monte Carlo", "program": "The DFT code and UppASD 6.0.2"}, "notes": ["The spins are turned slightly, with all the electrons free to relax, and the energy is mapped on E = −Σ J e·e over pairs of unit vectors, so a positive J favours parallel spins.", "The Curie–Weiss temperature is much rougher than an ordering temperature, and can have the wrong sign where couplings compete.", "A coupling's neighbours are the number of such pairs that an atom of its first site has, on average.", "The values leave out spin–orbit coupling."], "caution": "Some of these results are doubtful; see the notes after them.", "structure": {"cell": {"a": 2.887, "c": 12.833}, "sites": [["V", "2g", 0, 0, 0.3234], ["V", "2h", "1/3", "2/3", 0.1509], ["Ni", "1a", 0, 0, 0], ["Au", "1d", "1/3", "2/3", 0.5], ["C", "2i", "2/3", "1/3", 0.238]], "relaxed_in": "r²SCAN", "starting_structure": "a calculated one from the Open Quantum Materials Database"}, "values": {"curie_temperature_K": 31, "mean_field_temperature_K": 39, "curie_weiss_temperature_K": 39, "model_keeps_the_order": true, "magnon_bandwidth_meV": 122, "mean_spins_with_what_they_induce_μB": {"Ni": 0.21}, "chief_couplings": [{"pair": "Ni–Ni", "distance_Å": 2.89, "neighbours": 6, "J_meV": -0.04}, {"pair": "Ni–Ni", "distance_Å": 5.0, "neighbours": 6, "J_meV": 0.73}, {"pair": "Ni–Ni", "distance_Å": 5.77, "neighbours": 6, "J_meV": 0.47}, {"pair": "Ni–Ni", "distance_Å": 7.64, "neighbours": 12, "J_meV": 0.16}, {"pair": "Ni–Ni", "distance_Å": 8.66, "neighbours": 6, "J_meV": 0.12}, {"pair": "Ni–Ni", "distance_Å": 10.41, "neighbours": 12, "J_meV": 0.04}]}, "ground_state": {"method": "r²SCAN", "program": "dft", "energy_above_hull_meV_per_atom": 83, "magnetic_order": "ferromagnetic", "kind_of_order_is_decided_in_this_method": false}, "notes_on_the_results": {"notes": ["No d or f shell in it has a moment of over 0.25 μB, so the model takes the atoms with the largest moments for its spins. Such moments needn't act as rigid spins, so its temperatures may be far off.", "In this calculation it is a metal.", "All of one atom's couplings add up to: Ni +9.98 meV. The model fades them out between 12 and 24 Å, and each sum is of the faded ones, though the chief couplings are given whole.", "In the model this order is stable against every small turn, so no spiral, canting or other order lies lower.", "In one direction its order has next to no stiffness, since its layers or chains are hardly coupled or since couplings cancel, and a lone layer or chain of such spins never quite orders. So the Monte Carlo's figure is only an estimate: the temperature at which the order spreads across the finite sample that was simulated, or across one of its layers. Whether and where the real crystal orders would depend on its anisotropy and on quantum fluctuations, which are left out.", "The magnons are from linear spin-wave theory without anisotropy, and the stiffness D of ħω = Dq² is 248 meV Å², the geometric mean of three principal values that run from 18 to 930. That is an exchange stiffness A of 0.23 pJ/m. But the long waves depend too much on distant couplings for that to be given as a value. The higher magnons would be broadened by the electrons' spin flips. The model holds these small moments at a fixed size, so its magnons may be far off.", "The response is on a k-mesh of 1,156 points, with a smearing of 0.1 eV.", "Moments this small change their size as they turn, which the model leaves out, so the temperatures may be wrong by a factor of two or more.", "A metal's distant couplings converge slowly. In our test on 142 metals of up to 16 atoms, by the force theorem, a k-mesh 1.5 times as fine, with the couplings faded out by 36 Å, changed the mean-field temperature by a median 1%. It changed those stiffnesses and magnon speeds that we would give as values by a median 3%, and one in ten by over 14%, and it reversed the order's stability against small turns in 9 of the metals.", "The remaining notes are on the crystal's structure and ground state.", "The magnetic order is undecided, since the lowest states are too close to rank with confidence. DFT often gives a metal weak moments that the real one lacks, so this one's may not be real."]}, "run_times": {"this_property": ["r²SCAN single point (8 atoms, 300 k-points, spin-polarised, light settings): 12 s on 4 vCPUs (Intel Xeon).", "r²SCAN single point with exchange couplings (8 atoms, 1,156 k-points, spin-polarised): 6.2 min on 8 vCPUs (Intel Xeon).", "UppASD, classical Heisenberg Monte Carlo temperature scan with the model's ground state and spin waves (1 spin and 313 couplings per cell, supercells of some thousands of spins): 5.5 min on 2 vCPUs (AMD EPYC).", "Together these used 61 vCPU-minutes."]}}